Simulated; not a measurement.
{"formula": "Y3Fe2Ge4", "space_group": "C2/m", "property": "Bader charges", "method": {"name": "r²SCAN, with Bader's analysis of the density", "program": "our DFT code", "known_error": "In our tests on over 100 crystals, our DFT code's and VASP's mean charges of an element differed by 0.01 e in the median, and by about 0.3 e at most, in perchlorates, where our DFT code's match a calculation with all the electrons."}, "notes": ["A Bader charge is not an oxidation state: in a salt it's usually smaller, and in an alloy it also counts how the atoms share the space.", "Our own script averages the atoms' charges, and gives any maximum of the density on a bond between two like atoms of a non-metal or metalloid to those atoms.", "Electrons between the atoms, as in an electride, count as an atom's unless the density has a maximum there.", "The remaining notes are on the crystal's structure and ground state.", "r²SCAN puts the magnetic metals Cr, Fe and Co too low in energy beside many of their compounds, so one that has been made can seem unstable, most of all where that element is among its competing phases.", "A non-collinear magnetic order, of which none was calculated, may be lower.", "r²SCAN can give a metal moments that are too large, or that the real one lacks, and can choose the wrong order."], "caution": "The crystal's structure or ground state is in some doubt; see the notes after the results.", "structure": {"cell": {"a": 10.763, "b": 4.196, "c": 8.161, "beta": 108.6}, "sites": [["Y", "2a", 0, 0, 0], ["Y", "4i", 0.3744, 0, 0.3062], ["Fe", "4i", 0.3155, 0, 0.6439], ["Ge", "4i", 0.097, 0, 0.4036], ["Ge", "4i", 0.2907, 0, 0.9239]], "relaxed_in": "r²SCAN", "starting_structure": "a calculated one from the Alexandria database"}, "values": {"mean_charges_e": {"Y": 1.63, "Fe": -0.1, "Ge": -1.17}, "mean_basin_volumes_Å3": {"Y": 15.9, "Fe": 15.1, "Ge": 24.2}}, "ground_state": {"method": "r²SCAN", "program": "our DFT code", "energy_above_hull_meV_per_atom": 40, "magnetic_order": "antiferromagnetic"}, "notes_on_the_results": {"notes": ["The remaining notes are on the crystal's structure and ground state.", "In its magnetic order, a distortion strains the crystal by up to 0.2% and shifts atoms by up to 0.03 Å, which is averaged out in the structure that is given."]}, "run_times": {"this_property": ["Our DFT code, r²SCAN single point with Bader charges (18 atoms, 270 k-points, spin-polarised): 1.7 min on 16 vCPUs (AMD EPYC)."]}}